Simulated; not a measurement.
{"formula": "Zr6RuSn2", "space_group": "P-62m", "property": "relaxed structure and formation energy", "method": {"name": "r²SCAN", "program": "dft", "known_error": "On alloys and other crystals with few anions or none in our tests, it missed measured formation enthalpies by 0.05 eV per atom and volumes by 1.5% on average. Its competing phases and elements may have used any of our builds. Put on one zero, their energies agreed within 0.13 meV per atom in nine of ten, but about one magnetic run in fifty ended in another state."}, "notes": ["A learned potential took the relaxation's first steps, and DFT finished it. No distortion of lower symmetry was looked for, except any that an order of spins or orbitals brings, so the crystal may be unstable against one.", "The values with spin–orbit coupling rest on a further run, with no atom moved. All the others leave it out.", "The hull is built from a list of measured and predicted phases of these elements, in the same method. Most of those were relaxed by a learned potential and then loosely by DFT, which in a few left the potential's cell as it was.", "In our tests the cohesive energies of 22 transition metals missed by 0.4 eV per atom on average, and a compound carries its elements' errors in proportion.", "The states at the Fermi level are averaged over about 0.1 eV.", "A label such as Zr1 counts that element's sites, in the structure's order.", "The formation energy is relative to ω-Zr (lower in r²SCAN than its usual form), hcp Ru and grey Sn.", "Our list of phases has no other structure of this formula, so none was compared.", "r²SCAN puts grey tin, the reference for Sn, about 0.1 eV per atom too far below white tin, the metal (against the real difference in Mehl et al., arXiv:2010.07168). So a metal's formation energy can be about 0.1 eV too high for each Sn atom, as our fit to measured intermetallics also finds, with a wide scatter. That changes its energy above the hull only where elemental Sn is a competing phase."], "values": {"formation_energy_eV_per_atom": -0.507, "energy_above_hull_meV_per_atom": 29, "cohesive_energy_eV_per_atom": 5.72, "band_gap_eV": 0.0, "states_at_fermi_level_per_eV_per_atom": 1.13, "unenhanced_sommerfeld_coefficient_mJ_per_K2_per_mol_of_atoms": 2.67, "density_g_per_cm3": 7.47, "volume_Å3_per_atom": 21.88, "magnetic_order": "none", "formation_energy_with_spin_orbit_eV_per_atom": -0.508, "band_gap_with_spin_orbit_eV": 0.0, "states_at_fermi_level_with_spin_orbit_per_eV_per_atom": 1.13, "dimensions_of_bonding": 3, "is_polar": false, "nearest_neighbours_Å": {"Zr–Ru": 2.66, "Zr–Sn": 3.03}, "neighbours": {"Zr1": "4 Sn at 3.03 Å, 1 Ru at 3.21 Å and 8 Zr (4 at 3.31, 2 at 3.34 and 2 at 3.49 Å)", "Zr2": "2 Ru at 2.66 Å (82° apart), 2 Sn at 3.09 Å and 10 Zr at 3.31 to 3.49 Å", "Ru": "9 Zr (6 at 2.66 and 3 at 3.21 Å)", "Sn": "9 Zr (6 at 3.03 and 3 at 3.09 Å) and 2 Sn at 3.49 Å"}, "shortest_distances_of_other_pairs_Å": {"Ru–Ru": 3.49}, "lowest_mixture_of_other_formulas": [{"formula": "Zr5Sn3", "space_group": "P6_3/mcm", "share_of_atoms": 0.593, "formation_energy_eV_per_atom": -0.633, "structure_is_from": "the Materials Project"}, {"formula": "ZrRu", "space_group": "Pm-3m", "share_of_atoms": 0.222, "formation_energy_eV_per_atom": -0.72, "structure_is_from": "the Materials Project"}, {"formula": "Zr", "share_of_atoms": 0.185}], "energy_above_that_mixture_meV_per_atom": 29}, "structure": {"cell": {"a": 8.068, "c": 3.492}, "sites": [["Zr", "3f", 0.3979, 0, 0], ["Zr", "3g", 0.7512, 0, 0.5], ["Ru", "1a", 0, 0, 0], ["Sn", "2d", "1/3", "2/3", 0.5]], "relaxed_in": "r²SCAN", "before_relaxation": {"source": "a calculated one from the Alexandria database", "space_group": "P-62m", "cell": {"a": 8.071, "c": 3.507}, "sites": [["Zr", "3f", 0.3976, 0, 0], ["Zr", "3g", 0.7487, 0, 0.5], ["Ru", "1a", 0, 0, 0], ["Sn", "2d", "1/3", "2/3", 0.5]]}}, "notes_on_the_results": {"notes": ["The relaxed crystal is itself among the listed phases, one built by analogy with a form of Zr₆FeSn₂.", "No lower state came from starting with parallel or opposed spins."]}, "run_times": {"relaxation_and_ground_state": ["The learned potential PET-MAD, first guess at the structure, which DFT may not use (9 atoms): 15 s on 4 vCPUs (AMD EPYC).", "r²SCAN single point, 15 runs (9 atoms): from 12 s (250 k-points, light settings) to 46 s (250 k-points, spin-polarised, light settings) on 4 vCPUs (AMD EPYC), summing to 6.6 min.", "r²SCAN single point, 3 runs (18 atoms, spin-polarised, light settings): from 18 s (5×5×5 k-mesh) to 45 s (180 k-points) on 16 vCPUs (AMD EPYC), summing to 82 s.", "r²SCAN relaxation (9 atoms, 275 k-points, 5 steps): 24 s on 4 vCPUs (AMD EPYC).", "r²SCAN single point with band energies (9 atoms, 275 k-points, bands at 118 k-points): 12 s on 16 vCPUs (AMD EPYC).", "r²SCAN single point with density of states (9 atoms, 144 k-points, 1,152-point k-mesh for the density of states): 23 s on 4 vCPUs (AMD EPYC).", "r²SCAN+SOC single point with density of states (9 atoms, 144 k-points, 1,152-point k-mesh for the density of states): 25 s on 16 vCPUs (AMD EPYC).", "Together these used 62 vCPU-minutes."]}}